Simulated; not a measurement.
{"formula": "CsPaGeO5", "space_group": "C2/c", "property": "refractive index and optical absorption", "method": {"name": "r²SCAN by independent particles, moved to HSE06's gap, without excitons, local fields, phonons or spin–orbit coupling", "program": "dft", "known_error": "In our tests on 54 crystals with direct gaps over 1.2 eV, it missed the refractive index measured below the gap by 3% on average, while Abbe numbers were about a quarter too high, and absorption near the edge was often only half the measured."}, "notes": ["If p, d or f levels of Pa form a band edge, spin–orbit coupling mixes them, which can brighten a weak or forbidden transition, though not one that parity forbids. r²SCAN misplaces the f levels of Pa, so the transitions from or to them are unreliable.", "The onsets share the error of HSE06's gap. In our three tests on gaps that end in an empty f level, HSE06 without spin–orbit coupling lay 0 to 1.1 eV above the measured optical gap.", "Coordinates of k are in the reciprocal axes of the conventional cell.", "The remaining notes are on the crystal's structure and ground state.", "Few compounds of Pa have been made, so a missing competing phase is likelier than usual.", "Where empty 5f levels set the gap, that in r²SCAN can be far narrower than a hybrid functional's, and we haven't tested it against measurement.", "With spin–orbit coupling a gap in r²SCAN is usually too narrow, so it needn't be nearer the real one than the gap without."], "caution": "Some of these results are doubtful; see the notes after them.", "values": {"refractive_index_at_long_wavelengths": 1.83, "electronic_permittivity": 3.33, "refractive_index_at_589_nm": 1.85, "refractive_index_at_589_nm_by_polarisation": {"at 14° from a": 1.82, "along b": 1.86, "at 13° from c": 1.88}, "birefringence_at_long_wavelengths": 0.051, "birefringence_at_589_nm": 0.053, "abbe_number": 40, "onset_of_direct_absorption_at_1_per_μm_eV": 5.37, "onset_above_band_gap_eV": 0.35, "onset_of_direct_absorption_at_10_per_μm_eV": 5.64, "direct_absorption_at_589_nm_per_μm": 0, "efficiency_of_an_ideal_solar_cell_0.5_μm_thick_by_direct_absorption_percent": 0.0}, "structure": {"cell": {"a": 7.624, "b": 10.109, "c": 8.166, "beta": 116.22}, "sites": [["Cs", "4e", 0, 0.3353, 0.25], ["Pa", "4a", 0, 0, 0], ["Ge", "4e", 0, 0.693, 0.25], ["O", "4e", 0, 0.0528, 0.25], ["O", "8f", 0.0714, 0.2017, 0.6161], ["O", "8f", 0.1989, 0.4113, 0.883]], "relaxed_in": "r²SCAN", "starting_structure": "a calculated one from the Alexandria database"}, "ground_state": {"method": "r²SCAN", "program": "dft", "energy_above_hull_meV_per_atom": 37, "magnetic_order": "none"}, "notes_on_the_results": {"notes": ["Every transition is moved up by 1.59 eV, which makes the least direct gap 5.04 eV, as in HSE06. That is also its band gap, to within 0.02 eV.", "The transition across r²SCAN's least direct gap, at the zone-boundary point k = (0, 1, 0), is forbidden or nearly so: its Kane energy 2|p|²/m is under 0.01 eV. The first transition at that point whose mean Kane energy is 1 eV or more lies 1.76 eV higher.", "Direct absorption that is under 1 per μm, but can still matter in a thick piece, begins at the least direct gap of 5.04 eV.", "The polarisations' onsets lie close together: their spread, from where one reaches 1 per μm to where all do, is 0.05 eV.", "Up to 12 eV, the mean ε₂, smoothed by 0.1 eV, has peaks of 2.5 at 6.9 eV and 4.0 at 9.0 eV.", "Spin–orbit coupling, which is left out, narrows the least direct gap by 0.32 eV, and may move the onsets by as much."]}, "run_times": {"this_property": ["HSE06 single point with band energies (16 atoms, 3×3×3 k-mesh, bands at 6 k-points): 2.2 min on 16 vCPUs (Intel Xeon).", "r²SCAN single point with independent-particle optics (16 atoms, 63 k-points, 147 bands, k·p interpolation between the k-points): 97 s on 4 vCPUs (Intel Xeon).", "r²SCAN single point with independent-particle optics (16 atoms, 63 k-points, 1 k-point for the optics, 52 empty bands): 38 s on 4 vCPUs (Intel Xeon).", "Together these used 44 vCPU-minutes."]}}